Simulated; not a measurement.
{"formula": "C10H10BrClN2OS", "space_group": "P-1", "property": "orbital make-up of the electronic states", "method": {"name": "r²SCAN+rVV10, with Löwdin's projections of the states", "program": "our DFT code", "known_error": "In our tests on 61 crystals, our DFT code and VASP agreed within 0.05 eV on a centre and 1 point on a share nine times in ten, but another choice of orbitals often changes a share by 10 to 60% of itself, and typically moves a centre by 0.1 eV, or by 0.3 for an early metal's d and 0.7 for a metal's p."}, "notes": ["Our DFT code projects the states on free atoms' orbitals, made orthogonal by Löwdin's method, and our own script averages over energy, so counts and shares are approximate.", "A shell's centre is the mean energy of the middle 80% of its filled states, over all its element's atoms, and its marks are the means around their 10% and 90% points. Its count includes its share of the bonds, so a formally empty shell has one too.", "Energies are from the valence-band top, and states are counted down to −12 eV. A shell may have gaps between its marks, so its centre is a mean and needn't be a level. Weight in a distant band can pull a mark far out, and the centre too.", "The shares of the highest filled and the lowest empty state are means over any states that are degenerate with them. Those within 0.3 eV can differ, since a flatter band nearby can outweigh that state.", "The rest of the states lies in shells that aren't named, such as most elements' outer s, or in no orbital, as between the atoms.", "These states are calculated without spin–orbit coupling, which would split Br 4p.", "The remaining notes are on the crystal's structure and ground state.", "In a crystal of molecules, the gap in r²SCAN+rVV10 was typically 35 to 45% narrower than by G₀W₀ in our tests."], "caution": "Some of these results are doubtful; see the notes after them.", "structure": {"cell": {"a": 5.307, "b": 8.123, "c": 13.541, "alpha": 92.9, "beta": 95.34, "gamma": 92.01}, "sites": [["C", "2i", -0.0093, 0.3696, 0.3394], ["C", "2i", 0.1303, 0.7403, 0.5906], ["C", "2i", 0.1779, 0.9138, 0.6356], ["C", "2i", 0.263, 0.6331, 0.0658], ["C", "2i", 0.2767, 0.1922, 0.9158], ["C", "2i", 0.3572, 0.567, 0.3314], ["C", "2i", 0.352, 0.6963, 0.9821], ["C", "2i", 0.3663, 0.2572, 0.832], ["C", "2i", 0.4021, 0.6539, 0.1588], ["C", "2i", 0.4157, 0.2176, 0.0075], ["H", "2i", 0.0227, 0.7404, 0.5179], ["H", "2i", 0.082, 0.5657, 0.0602], ["H", "2i", 0.0977, 0.1225, 0.909], ["H", "2i", 0.1289, 0.5047, 0.2117], ["H", "2i", 0.2701, 0.4409, 0.4509], ["H", "2i", 0.2731, 0.9151, 0.7104], ["H", "2i", 0.3151, 0.6905, 0.5787], ["H", "2i", 0.2859, 0.9891, 0.5891], ["H", "2i", 0.245, 0.6783, 0.9101], ["H", "2i", 0.2559, 0.239, 0.761], ["O", "2i", 0.1, 0.6228, 0.7468], ["N", "2i", 0.2047, 0.4588, 0.3788], ["N", "2i", 0.2906, 0.5756, 0.2346], ["S", "2i", 0.403, 0.3291, 0.6005], ["Br", "2i", 0.2862, 0.1372, 0.1229], ["Cl", "2i", 0.1186, 0.9854, 0.3544]], "relaxed_in": "r²SCAN+rVV10", "starting_structure": "a measured one from the Crystallography Open Database"}, "values": {"filled_shells": {"C 2p": {"electrons_per_atom": 2.7, "centre_eV": -5.42, "lower_mark_eV": -9.8, "upper_mark_eV": -1.5}, "H 1s": {"electrons_per_atom": 0.6, "centre_eV": -6.42, "lower_mark_eV": -10.4, "upper_mark_eV": -3.4}, "O 2p": {"electrons_per_atom": 4.6, "centre_eV": -4.03, "lower_mark_eV": -7.7, "upper_mark_eV": -1.6}, "N 2p": {"electrons_per_atom": 3.6, "centre_eV": -6.54, "lower_mark_eV": -10.9, "upper_mark_eV": -1.5}, "S 3p": {"electrons_per_atom": 4.4, "centre_eV": -1.62, "lower_mark_eV": -5.3, "upper_mark_eV": -0.3}, "Br 4p": {"electrons_per_atom": 5.0, "centre_eV": -2.42, "lower_mark_eV": -5.5, "upper_mark_eV": -0.9}, "Cl 3p": {"electrons_per_atom": 5.2, "centre_eV": -2.93, "lower_mark_eV": -6.0, "upper_mark_eV": -2.0}}, "shares_within_0.3_eV_of_the_valence_band_top_percent": {"C 2p": 50, "S 3p": 18, "Br 4p": 17, "N 2p": 13, "O 2p": 1, "the rest": 1}, "shares_within_0.3_eV_of_the_conduction_band_bottom_percent": {"C 2p": 61, "S 3p": 13, "O 2p": 10, "N 2p": 8, "H 1s": 2, "Br 4p": 1, "the rest": 5}, "shares_of_the_highest_filled_state_percent": {"C 2p": 52, "S 3p": 18, "N 2p": 14, "Br 4p": 14, "O 2p": 1, "the rest": 1}, "shares_of_the_lowest_empty_state_percent": {"C 2p": 61, "O 2p": 11, "S 3p": 10, "N 2p": 8, "H 1s": 3, "Br 4p": 1, "Cl 3p": 1, "the rest": 6}}, "ground_state": {"method": "r²SCAN+rVV10", "program": "our DFT code", "energy_above_hull_meV_per_atom": 272, "magnetic_order": "none"}, "notes_on_the_results": {"notes": ["What a shell has below the lowest energy that is counted, as in the 2s bands of N, O and F, is left out, so its count can be short. That limit may run through a band here, so the marks and centres of H 1s and N 2p may depend on it.", "The remaining notes are on the crystal's structure and ground state.", "Its volume ends 6% smaller than in the measured structure from which it began. The calculation leaves out thermal and zero-point expansion."]}, "run_times": {"this_property": ["Our DFT code, r²SCAN+rVV10 single point with density of states (52 atoms, 45 k-points, 385-point k-mesh for the density of states): 2.2 min on 16 vCPUs (AMD EPYC)."]}}